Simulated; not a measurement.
{"formula": "AgZn2AlSe4", "space_group": "I-42m", "property": "surface energy and band edges", "of": {"face": "(1 0 1)", "termination": "half a plane of Ag, with Se at 0.71 Å beneath it as cut"}, "method": {"name": "r²SCAN on a slab, with HSE06 for the band edges that are marked so", "program": "dft", "known_error": "In our tests on ten faces, ionisation energies were on average 0.4 eV off in HSE06 and 0.8 in r²SCAN, and up to 1.1 and 1.7 too low (MgO), and seven faces' affinities 0.3 and 0.4 eV off on average, and up to 0.9 and 1.2; the surface energy is untested."}, "notes": ["The band edges are the crystal's own, and leave out the face's states in the gap.", "The cut leaves half of one plane on each side, and a face that ends in a whole plane can have very different values.", "The cut breaks 5.5 Ag–Se (2.63 Å) and 5.5 Zn–Se (2.47 Å) bonds per nm², for the two new faces together.", "The slab is bare and stoichiometric. A learned potential (PET-OMat) chose its cut and starting positions, from which r²SCAN relaxed it, with its middle held. A reconstruction may have been missed.", "The remaining notes are on the crystal's structure and ground state.", "r²SCAN puts Cu's and Ag's filled d levels too high, so such a compound's gap is typically 0.6 to 1.1 eV too narrow, and can close."], "values": {"surface_energy_J_per_m2": 0.45, "ionisation_energy_eV": 5.85, "electron_affinity_eV": 4.18, "ionisation_energy_hse06_eV": 6.21, "electron_affinity_hse06_eV": 4.0, "gap_at_face_eV": 1.56, "filled_surface_states_above_valence_top_eV": 0.11, "tensile_surface_stress_averaged_over_directions_N_per_m": -0.1, "outer_atoms_move_out_from_slab_middle_A": {"Ag": -0.86}}, "structure": {"cell": {"a": 5.813, "c": 11.202}, "sites": [["Ag", "2a", 0, 0, 0], ["Zn", "4d", 0, 0.5, 0.25], ["Al", "2b", 0, 0, 0.5], ["Se", "8i", 0.2328, 0.2328, 0.3714]], "relaxed_in": "r²SCAN", "starting_structure": "a calculated one, made by putting other elements into a structure from the Materials Project or the Crystallography Open Database and relaxing it with the learned potential PET-OMat", "slab": {"atoms": 64, "thickness_A": 20.6, "surface_cell": {"a": 5.81, "b": 12.62, "gamma": 90.0}}}, "ground_state": {"method": "r²SCAN", "program": "dft", "energy_above_hull_meV_per_atom": 10, "magnetic_order": "none"}, "run_times": {"this_property": ["The learned potential PET-OMat, first guess at the structure, which DFT may not use (8 atoms): 8 s on 4 vCPUs (AMD EPYC).", "The learned potential PET-OMat, screening and relaxations of candidate slabs, 3 runs (at most 128 atoms): from 37 s (1 face) to 4.5 min (13 faces) on 16 vCPUs, summing to 6.5 min.", "r²SCAN single point, 3 runs (cell with vacuum): from 25 s (40 atoms, 9 k-points) to 86 s (64 atoms, 8 k-points) on 16 vCPUs (Intel Xeon), summing to 2.4 min.", "r²SCAN single point, 5 runs (cell with vacuum): from 26 s (24 atoms, 4 k-points) to 96 s (32 atoms, 16 k-points) on 4 vCPUs (Intel Xeon), summing to 4.5 min.", "r²SCAN single point, 5 runs: from 5 s (8 atoms, 54 k-points) to 3.5 min (48 atoms, 8 k-points, cell with vacuum) on 4 vCPUs, summing to 4.5 min.", "r²SCAN relaxation in a fixed cell, 2 runs (cell with vacuum, 5 steps): 24 s (24 atoms, 9 k-points) and 42 s (48 atoms, 6 k-points) on 16 vCPUs (AMD EPYC).", "r²SCAN relaxation in a fixed cell, 4 runs (cell with vacuum): from 24 s (32 atoms, 9 k-points, 2 steps) to 1.9 min (64 atoms, 6 k-points, 5 steps) on 16 vCPUs (Intel Xeon), summing to 3.7 min.", "r²SCAN single point with band energies, 3 runs (cell with vacuum): from 82 s (32 atoms, 16 k-points, bands at 28 k-points) to 3.0 min (64 atoms, 8 k-points, bands at 18 k-points) on 16 vCPUs (Intel Xeon), summing to 6.3 min.", "r²SCAN single point with band energies (8 atoms, 75 k-points, bands at 1 k-point): 9 s on 4 vCPUs (Intel Xeon).", "HSE06 single point with band energies (8 atoms, 75 k-points, bands at 3 k-points): 27 s on 16 vCPUs (Intel Xeon).", "HSE06 single point, 3 runs (cell with vacuum): from 61 s (24 atoms, 4 k-points) to 4.5 min (48 atoms, 3 k-points) on 16 vCPUs (Intel Xeon), summing to 7.5 min.", "Together these used 8.1 vCPU-hours.", "These runs were for 3 cuts of its faces together."]}}